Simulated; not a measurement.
{"series": "Wet etching by H₂SO₅, as an oxidant, with 3 further water molecules: Si–GeH₃, with OH or GeH₃ on the centre", "what_changes": "the number of GeH₃ groups on the centre", "about": "These values are gathered from the members' own records, and the series may have further members that aren't given here. A pair of members is compared in the methods that have both. The methods disagree on it if two put it in opposite orders, each by more than any stated margin, and it's otherwise too close to tell if one is within that margin. Signs are counted likewise. A percentage is null where the mean size is within the margin. Agreement between methods doesn't show that they're right.", "quantities": [{"quantity": "the free-energy barrier at 25 °C, in kJ/mol, as the largest rise from the separate reactants, their complex or an intermediate", "methods_and_checks": ["Each cluster is a free molecule, whose name gives the bond that breaks after a dash, or as atoms 1 and 2 of its SMILES, and one step's rate isn't a film's etch rate. The functionals' values are def2-TZVPD single points by PySCF 2.15.1, in SMD water unless another continuum is named, on B3LYP-D4's structures, which a learned potential proposed, and with B3LYP-D4's vibrations. Any CCSD(T) is Psi4 1.11's DLPNO, with MP2's correction to the basis limit and ωB97M-V's solvation. The separate reactants are the cluster alone, and the etchant with its waters, each at 1 mol/L but for water, which is pure. Every method's barrier is along the path whose top is the lowest found by ωB97M-V, though it may start from a minimum beside that path, and every method's highest free energy is on that same path, which needn't be the lowest by the other methods. These calculations missed their check against measurements. ωB97M-V's barriers are 13 kJ/mol (17%) off on average for molecules in water, and order 49 of 53 clearly different pairs rightly, but its differences are about as far off as the measured ones are large. Against films' etch rates it's 27 kJ/mol (30%) off for Si, Ge and their compounds, and 44 (54%) too low for metals' oxides. It orders only 24 of 35 clear pairs of films rightly, and wrongly makes nitride faster than silica in dilute HF, and Ge slower than Si in H₂O₂.", "In our oxidations by peroxides, ωB97M-V is on average 14 kJ/mol (about 12% of the barrier) above CCSD(T) at 100 highest saddles whose O–O is over 1.7 Å, by up to 49, but on average level with it at 292 shorter ones. So a barrier with a long O–O is probably too high, and its choice between two mechanisms with unlike O–O lengths is unreliable.", "The products' complex is the lowest oxidised form that was found, which may lie further steps beyond the last saddle.", "The etchant's parts start together, and the cost of bringing them together from a dilute bath is left out."], "members": [{"member": "Si(OH)₃–GeH₃", "note": "Oxidation in several steps. Its zero leaves out the coming together of HSO₅⁻ and H₃O⁺ from a dilute bath, whose free energy is +20 kJ/mol by ωB97M-V at 1 mol/L, from three waters round each.", "ωB97M-V": 84.2, "PBE0-D3(BJ)": 69.2, "r²SCAN-D4": 58.6, "LC-ωPBE-D3(BJ)": 97.9, "ωB97M-V in C-PCM": 97.8}, {"member": "Si(GeH₃)(OH)₂–GeH₃", "note": "Oxidation in several steps. Its zero leaves out the coming together of HSO₅⁻ and H₃O⁺ from a dilute bath, whose free energy is +20 kJ/mol by ωB97M-V at 1 mol/L, from three waters round each.", "ωB97M-V": 78.9, "PBE0-D3(BJ)": 68.2, "r²SCAN-D4": 54.1, "LC-ωPBE-D3(BJ)": 89.6, "ωB97M-V in C-PCM": 79.8}, {"member": "Si(GeH₃)₂(OH)–GeH₃", "note": "Oxidation in several steps. Its zero leaves out the coming together of HSO₅⁻ and H₃O⁺ from a dilute bath, whose free energy is +20 kJ/mol by ωB97M-V at 1 mol/L, from three waters round each.", "ωB97M-V": 82.6, "PBE0-D3(BJ)": 81.1, "r²SCAN-D4": 78.5, "LC-ωPBE-D3(BJ)": 93.6, "ωB97M-V in C-PCM": 84.9}, {"member": "Si(GeH₃)₃–GeH₃", "note": "Oxidation in one step. Its zero leaves out the coming together of HSO₅⁻ and H₃O⁺ from a dilute bath, whose free energy is +20 kJ/mol by ωB97M-V at 1 mol/L, from three waters round each.", "ωB97M-V": 140.2, "PBE0-D3(BJ)": 118.9, "r²SCAN-D4": 85.8, "LC-ωPBE-D3(BJ)": 160.4, "ωB97M-V in C-PCM": 152.6}], "agreement": {"margin": 4.0, "all methods": {"on_each_member's_sign": {"agree": 4, "disagree": 0}, "on_each_pair's_order": {"agree": 3, "disagree": 1, "too_close_to_tell": 2}}, "PBE0-D3(BJ) against ωB97M-V": {"on_each_member's_sign": {"agree": 4, "disagree": 0}, "on_each_pair's_order": {"agree": 3, "disagree": 0, "too_close_to_tell": 3}, "mean_difference": -12.1, "mean_absolute_difference_as_percent_of_the_mean_size": 12.6, "mean_absolute_difference_in_changes_between_members_as_percent_of_their_mean_size": 34.3}, "r²SCAN-D4 against ωB97M-V": {"on_each_member's_sign": {"agree": 4, "disagree": 0}, "on_each_pair's_order": {"agree": 4, "disagree": 0, "too_close_to_tell": 2}, "mean_difference": -27.2, "mean_absolute_difference_as_percent_of_the_mean_size": 28.2, "mean_absolute_difference_in_changes_between_members_as_percent_of_their_mean_size": 81.8}, "LC-ωPBE-D3(BJ) against ωB97M-V": {"on_each_member's_sign": {"agree": 4, "disagree": 0}, "on_each_pair's_order": {"agree": 4, "disagree": 0, "too_close_to_tell": 2}, "mean_difference": 13.9, "mean_absolute_difference_as_percent_of_the_mean_size": 14.4, "mean_absolute_difference_in_changes_between_members_as_percent_of_their_mean_size": 16.8}, "ωB97M-V in C-PCM against ωB97M-V": {"on_each_member's_sign": {"agree": 4, "disagree": 0}, "on_each_pair's_order": {"agree": 4, "disagree": 0, "too_close_to_tell": 2}, "mean_difference": 7.3, "mean_absolute_difference_as_percent_of_the_mean_size": 7.6, "mean_absolute_difference_in_changes_between_members_as_percent_of_their_mean_size": 26.0}}}, {"quantity": "the path's highest free energy above the separate reactants at 25 °C, in kJ/mol", "methods_and_checks": ["Each cluster is a free molecule, whose name gives the bond that breaks after a dash, or as atoms 1 and 2 of its SMILES, and one step's rate isn't a film's etch rate. The functionals' values are def2-TZVPD single points by PySCF 2.15.1, in SMD water unless another continuum is named, on B3LYP-D4's structures, which a learned potential proposed, and with B3LYP-D4's vibrations. Any CCSD(T) is Psi4 1.11's DLPNO, with MP2's correction to the basis limit and ωB97M-V's solvation. The separate reactants are the cluster alone, and the etchant with its waters, each at 1 mol/L but for water, which is pure. Every method's barrier is along the path whose top is the lowest found by ωB97M-V, though it may start from a minimum beside that path, and every method's highest free energy is on that same path, which needn't be the lowest by the other methods. These calculations missed their check against measurements. ωB97M-V's barriers are 13 kJ/mol (17%) off on average for molecules in water, and order 49 of 53 clearly different pairs rightly, but its differences are about as far off as the measured ones are large. Against films' etch rates it's 27 kJ/mol (30%) off for Si, Ge and their compounds, and 44 (54%) too low for metals' oxides. It orders only 24 of 35 clear pairs of films rightly, and wrongly makes nitride faster than silica in dilute HF, and Ge slower than Si in H₂O₂.", "In our oxidations by peroxides, ωB97M-V is on average 14 kJ/mol (about 12% of the barrier) above CCSD(T) at 100 highest saddles whose O–O is over 1.7 Å, by up to 49, but on average level with it at 292 shorter ones. So a barrier with a long O–O is probably too high, and its choice between two mechanisms with unlike O–O lengths is unreliable.", "The products' complex is the lowest oxidised form that was found, which may lie further steps beyond the last saddle.", "The etchant's parts start together, and the cost of bringing them together from a dilute bath is left out."], "members": [{"member": "Si(OH)₃–GeH₃", "ωB97M-V": 84.2, "PBE0-D3(BJ)": 69.2, "r²SCAN-D4": 58.6, "LC-ωPBE-D3(BJ)": 97.9, "ωB97M-V in C-PCM": 97.8}, {"member": "Si(GeH₃)(OH)₂–GeH₃", "ωB97M-V": 78.9, "PBE0-D3(BJ)": 68.2, "r²SCAN-D4": 54.1, "LC-ωPBE-D3(BJ)": 89.6, "ωB97M-V in C-PCM": 79.8}, {"member": "Si(GeH₃)₂(OH)–GeH₃", "ωB97M-V": 82.6, "PBE0-D3(BJ)": 81.1, "r²SCAN-D4": 78.5, "LC-ωPBE-D3(BJ)": 93.6, "ωB97M-V in C-PCM": 84.9}, {"member": "Si(GeH₃)₃–GeH₃", "ωB97M-V": 140.2, "PBE0-D3(BJ)": 118.9, "r²SCAN-D4": 85.8, "LC-ωPBE-D3(BJ)": 160.4, "ωB97M-V in C-PCM": 152.6}], "agreement": {"margin": 4.0, "all methods": {"on_each_member's_sign": {"agree": 4, "disagree": 0}, "on_each_pair's_order": {"agree": 3, "disagree": 1, "too_close_to_tell": 2}}, "PBE0-D3(BJ) against ωB97M-V": {"on_each_member's_sign": {"agree": 4, "disagree": 0}, "on_each_pair's_order": {"agree": 3, "disagree": 0, "too_close_to_tell": 3}, "mean_difference": -12.1, "mean_absolute_difference_as_percent_of_the_mean_size": 12.6, "mean_absolute_difference_in_changes_between_members_as_percent_of_their_mean_size": 34.3}, "r²SCAN-D4 against ωB97M-V": {"on_each_member's_sign": {"agree": 4, "disagree": 0}, "on_each_pair's_order": {"agree": 4, "disagree": 0, "too_close_to_tell": 2}, "mean_difference": -27.2, "mean_absolute_difference_as_percent_of_the_mean_size": 28.2, "mean_absolute_difference_in_changes_between_members_as_percent_of_their_mean_size": 81.8}, "LC-ωPBE-D3(BJ) against ωB97M-V": {"on_each_member's_sign": {"agree": 4, "disagree": 0}, "on_each_pair's_order": {"agree": 4, "disagree": 0, "too_close_to_tell": 2}, "mean_difference": 13.9, "mean_absolute_difference_as_percent_of_the_mean_size": 14.4, "mean_absolute_difference_in_changes_between_members_as_percent_of_their_mean_size": 16.8}, "ωB97M-V in C-PCM against ωB97M-V": {"on_each_member's_sign": {"agree": 4, "disagree": 0}, "on_each_pair's_order": {"agree": 4, "disagree": 0, "too_close_to_tell": 2}, "mean_difference": 7.3, "mean_absolute_difference_as_percent_of_the_mean_size": 7.6, "mean_absolute_difference_in_changes_between_members_as_percent_of_their_mean_size": 26.0}}}, {"quantity": "the free energy of the whole reaction with the neutral reagent, between separate molecules with no explicit water at 25 °C, in kJ/mol", "methods_and_checks": ["Each cluster is a free molecule, whose name gives the bond that breaks after a dash, or as atoms 1 and 2 of its SMILES, and one step's rate isn't a film's etch rate. The functionals' values are def2-TZVPD single points by PySCF 2.15.1, in SMD water unless another continuum is named, on B3LYP-D4's structures, which a learned potential proposed, and with B3LYP-D4's vibrations. Any CCSD(T) is Psi4 1.11's DLPNO, with MP2's correction to the basis limit and ωB97M-V's solvation. The separate reactants are the cluster alone, and the etchant with its waters, each at 1 mol/L but for water, which is pure.", "Against eight measured equilibria, ωB97M-V's net reactions are 28 kJ/mol (109%) too favourable for the four in which HF replaces a borate's OH, and 6 (47%) off on average for the rest."], "members": [{"member": "Si(OH)₃–GeH₃", "ωB97M-V": -492.0, "PBE0-D3(BJ)": -470.9, "r²SCAN-D4": -474.9, "LC-ωPBE-D3(BJ)": -489.1, "CCSD(T)": -497.0, "ωB97M-V in C-PCM": -488.3}, {"member": "Si(GeH₃)(OH)₂–GeH₃", "ωB97M-V": -492.3, "PBE0-D3(BJ)": -471.3, "r²SCAN-D4": -476.5, "LC-ωPBE-D3(BJ)": -489.1, "CCSD(T)": -496.7, "ωB97M-V in C-PCM": -488.6}, {"member": "Si(GeH₃)₂(OH)–GeH₃", "ωB97M-V": -468.3, "PBE0-D3(BJ)": -445.3, "r²SCAN-D4": -449.5, "LC-ωPBE-D3(BJ)": -464.9, "CCSD(T)": -471.4, "ωB97M-V in C-PCM": -465.0}, {"member": "Si(GeH₃)₃–GeH₃", "ωB97M-V": -421.4, "PBE0-D3(BJ)": -399.6, "r²SCAN-D4": -403.7, "LC-ωPBE-D3(BJ)": -417.8, "CCSD(T)": -425.0, "ωB97M-V in C-PCM": -418.0}], "agreement": {"margin": 4.0, "all methods": {"on_each_member's_sign": {"agree": 4, "disagree": 0}, "on_each_pair's_order": {"agree": 5, "disagree": 0, "too_close_to_tell": 1}}, "PBE0-D3(BJ) against ωB97M-V": {"on_each_member's_sign": {"agree": 4, "disagree": 0}, "on_each_pair's_order": {"agree": 5, "disagree": 0, "too_close_to_tell": 1}, "mean_difference": 21.7, "mean_absolute_difference_as_percent_of_the_mean_size": 4.6, "mean_absolute_difference_in_changes_between_members_as_percent_of_their_mean_size": 2.8}, "r²SCAN-D4 against ωB97M-V": {"on_each_member's_sign": {"agree": 4, "disagree": 0}, "on_each_pair's_order": {"agree": 5, "disagree": 0, "too_close_to_tell": 1}, "mean_difference": 17.4, "mean_absolute_difference_as_percent_of_the_mean_size": 3.7, "mean_absolute_difference_in_changes_between_members_as_percent_of_their_mean_size": 4.1}, "LC-ωPBE-D3(BJ) against ωB97M-V": {"on_each_member's_sign": {"agree": 4, "disagree": 0}, "on_each_pair's_order": {"agree": 5, "disagree": 0, "too_close_to_tell": 1}, "mean_difference": 3.27, "mean_absolute_difference_as_percent_of_the_mean_size": 0.7, "mean_absolute_difference_in_changes_between_members_as_percent_of_their_mean_size": 1.0}, "CCSD(T) against ωB97M-V": {"on_each_member's_sign": {"agree": 4, "disagree": 0}, "on_each_pair's_order": {"agree": 5, "disagree": 0, "too_close_to_tell": 1}, "mean_difference": -4.02, "mean_absolute_difference_as_percent_of_the_mean_size": 0.9, "mean_absolute_difference_in_changes_between_members_as_percent_of_their_mean_size": 2.7}, "ωB97M-V in C-PCM against ωB97M-V": {"on_each_member's_sign": {"agree": 4, "disagree": 0}, "on_each_pair's_order": {"agree": 5, "disagree": 0, "too_close_to_tell": 1}, "mean_difference": 3.52, "mean_absolute_difference_as_percent_of_the_mean_size": 0.8, "mean_absolute_difference_in_changes_between_members_as_percent_of_their_mean_size": 0.6}}}]}